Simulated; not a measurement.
{"formula": "Ru2Ge3", "space_group": "P-4c2", "property": "formation and cohesive energy", "units": {"formation energy": "eV per atom", "cohesive energy": "eV per atom"}, "notes": ["These energies are for 0 K, without zero-point motion, and without spin–orbit coupling unless their method names it.", "The starting structure is a calculated one from the Materials Project, with 20 atoms in the primitive cell.", "A method without structure_from relaxed the crystal itself. Its time sums all of its runs on this crystal, with any search of magnetic orders. A method with structure_from starts from that ground state, whose runs its time leaves out, and so does one with relaxed_again_from, which then relaxes the crystal by its own method. Runs on elements and free atoms, which many crystals share, are mostly left out too. Machines differ, so like runs' times can differ severalfold. K-points are counted before symmetry."], "calculated": {"the local density approximation": [{"method": "LDA", "program": "our DFT code", "notes": ["Its PAW files were made for PBE, and in tests two programs' LDA formation energies typically differed by 0.01 eV per atom, and by 0.02 in oxides."], "values": {"formation energy": -0.381}, "vCPU_hours": 0.24, "longest_run": "Our DFT code, LDA single point with band energies (20 atoms, 72 k-points, bands at 63 k-points): 25 s on 16 vCPUs (Intel Xeon)"}], "GGAs": [{"method": "AM05", "program": "VASP 6.6.1", "values": {"formation energy": -0.385}}, {"method": "BLYP", "program": "our DFT code", "values": {"formation energy": -0.177}, "vCPU_hours": 0.18, "longest_run": "Our DFT code, BLYP relaxation (20 atoms, 75 k-points, 6 steps): 29 s on 4 vCPUs (AMD EPYC)"}, {"method": "PBE", "program": "VASP 6.6.1", "values": {"formation energy": -0.325}}, {"method": "PBE", "program": "our DFT code", "values": {"formation energy": -0.331}, "vCPU_hours": 0.2, "longest_run": "Our DFT code, PBE single point (20 atoms, 36 k-points, spin-polarised): 24 s on 4 vCPUs (AMD EPYC)"}, {"method": "PBEsol", "program": "our DFT code", "values": {"formation energy": -0.387}, "vCPU_hours": 0.42, "longest_run": "Our DFT code, PBEsol single point with band energies (20 atoms, 72 k-points, bands at 63 k-points): 65 s on 16 vCPUs (Intel Xeon)"}, {"method": "PBEsol", "program": "VASP 6.6.1", "values": {"formation energy": -0.382}}, {"method": "revPBE", "program": "our DFT code", "values": {"formation energy": -0.315}, "vCPU_hours": 0.21, "longest_run": "Our DFT code, revPBE single point (20 atoms, 36 k-points, spin-polarised): 24 s on 4 vCPUs (AMD EPYC)"}, {"method": "RPBE", "program": "our DFT code", "values": {"formation energy": -0.308}, "vCPU_hours": 0.21, "longest_run": "Our DFT code, RPBE single point (20 atoms, 36 k-points, spin-polarised): 24 s on 4 vCPUs (AMD EPYC)"}], "GGAs with dispersion forces": [{"method": "BEEF-vdW", "program": "VASP 6.6.1", "values": {"formation energy": -0.287}}, {"method": "optB86b-vdW", "program": "VASP 6.6.1", "values": {"formation energy": -0.334}}, {"method": "optB88-vdW", "program": "VASP 6.6.1", "values": {"formation energy": -0.286}}, {"method": "PBE+D3", "program": "our DFT code", "values": {"formation energy": -0.387}, "vCPU_hours": 0.2, "longest_run": "Our DFT code, PBE+D3 single point (20 atoms, 36 k-points, spin-polarised): 24 s on 4 vCPUs (AMD EPYC)"}, {"method": "rev-vdW-DF2", "program": "VASP 6.6.1", "values": {"formation energy": -0.317}}, {"method": "revPBE+D3", "program": "our DFT code", "values": {"formation energy": -0.424}, "vCPU_hours": 0.2, "longest_run": "Our DFT code, revPBE+D3 relaxation (20 atoms, 75 k-points, 6 steps): 25 s on 4 vCPUs (AMD EPYC)"}, {"method": "rVV10", "program": "VASP 6.6.1", "values": {"formation energy": -0.249}}, {"method": "vdW-DF-cx", "program": "VASP 6.6.1", "values": {"formation energy": -0.363}}, {"method": "vdW-DF2", "program": "VASP 6.6.1", "values": {"formation energy": -0.113}}, {"method": "vdW-DF3-opt2", "program": "VASP 6.6.1", "values": {"formation energy": -0.319}}], "meta-GGAs": [{"method": "LAK", "program": "VASP 6.6.1", "values": {"formation energy": -0.284}}, {"method": "MS2", "program": "VASP 6.6.1", "values": {"formation energy": -0.415}}, {"method": "OFR2", "program": "VASP 6.6.1", "notes": ["In our tests this functional took one or more elements, which it isn't run on, to energies that seem too low by over 0.1 eV per atom. A compound could do the same."], "values": {"formation energy": -0.318}}, {"method": "revTPSS", "program": "VASP 6.6.1", "notes": ["In our tests this functional took one or more elements, which it isn't run on, to energies that seem too low by over 0.1 eV per atom. A compound could do the same."], "values": {"formation energy": -0.418}}, {"method": "r²SCAN", "program": "our DFT code", "values": {"formation energy": -0.32, "cohesive energy": 5.17}, "vCPU_hours": 0.24, "longest_run": "Our DFT code, r²SCAN single point (20 atoms, 128 k-points): 53 s on 4 vCPUs (Intel Xeon Platinum 8375C)"}, {"method": "r²SCAN", "program": "VASP 6.6.1", "values": {"formation energy": -0.322, "cohesive energy": 5.16}}, {"method": "r²SCAN", "program": "ABINIT 10.8.3", "values": {"formation energy": -0.31}}, {"method": "r²SCAN+D3", "program": "our DFT code", "values": {"formation energy": -0.346}, "vCPU_hours": 0.21, "longest_run": "Our DFT code, r²SCAN+D3 single point (20 atoms, 36 k-points, spin-polarised): 28 s on 4 vCPUs (AMD EPYC)"}, {"method": "r²SCAN+D4", "program": "our DFT code", "values": {"formation energy": -0.34}, "vCPU_hours": 0.35, "longest_run": "Our DFT code, r²SCAN+D4 single point with band energies (20 atoms, 72 k-points, bands at 63 k-points): 43 s on 16 vCPUs (Intel Xeon)"}, {"method": "r²SCAN+rVV10", "program": "our DFT code", "values": {"formation energy": -0.339, "cohesive energy": 5.45}, "vCPU_hours": 0.36, "longest_run": "Our DFT code, r²SCAN+rVV10 single point with band energies (20 atoms, 72 k-points, bands at 63 k-points): 31 s on 16 vCPUs (Intel Xeon)"}, {"method": "r²SCAN-L", "program": "VASP 6.6.1", "notes": ["In our tests this functional took one or more elements, which it isn't run on, to energies that seem too low by over 0.1 eV per atom. A compound could do the same."], "values": {"formation energy": -0.271}}, {"method": "SCAN", "program": "VASP 6.6.1", "values": {"formation energy": -0.414}}], "hybrid functionals": [{"method": "B3LYP", "program": "our DFT code", "values": {"formation energy": -0.337}, "vCPU_hours": 3.2, "longest_run": "Our DFT code, B3LYP relaxation (20 atoms, 32 k-points, 6 steps): 2.4 min on 16 vCPUs (Intel Xeon)"}, {"method": "HSE06", "program": "our DFT code", "values": {"formation energy": -0.493}, "vCPU_hours": 5.4, "longest_run": "Our DFT code, HSE06 single point (20 atoms, 32 k-points, spin-polarised): 5.5 min on 32 vCPUs (AMD EPYC)"}, {"method": "HSE06", "program": "VASP 6.6.1", "values": {"formation energy": -0.488}}, {"method": "HSE06+D3", "program": "our DFT code", "values": {"formation energy": -0.562}, "vCPU_hours": 3.9, "longest_run": "Our DFT code, HSE06 single point with band energies (20 atoms, 75 k-points, bands at 1 k-point): 3.0 min on 16 vCPUs (Intel Xeon)"}, {"method": "HSEsol", "program": "our DFT code", "values": {"formation energy": -0.519}, "vCPU_hours": 9.2, "longest_run": "Our DFT code, HSEsol relaxation (20 atoms, 32 k-points, 6 steps): 9.9 min on 16 vCPUs (Intel Xeon)"}, {"method": "PBE0", "program": "our DFT code", "values": {"formation energy": -0.521}, "vCPU_hours": 4.4, "longest_run": "Our DFT code, PBE0 single point (20 atoms, 32 k-points, spin-polarised): 3.8 min on 32 vCPUs (Intel Xeon)"}, {"method": "r²SCAN0", "program": "our DFT code", "values": {"formation energy": -0.516}, "vCPU_hours": 3.5, "longest_run": "Our DFT code, r²SCAN0 single point (20 atoms, 32 k-points, spin-polarised): 2.5 min on 32 vCPUs (AMD EPYC)"}, {"method": "r²SCANh", "program": "our DFT code", "values": {"formation energy": -0.397}, "vCPU_hours": 3.6, "longest_run": "Our DFT code, r²SCANh single point (20 atoms, 32 k-points, spin-polarised): 2.1 min on 32 vCPUs (AMD EPYC)"}]}}